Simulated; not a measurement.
{"material": "amorphous SiO₂/largely crystalline HfO₂ with an oxide layer of 50% Ba and 50% Mg", "family": "dipole layers between amorphous silica and largely crystalline hafnia", "design": {"dopant": "Ba", "codopant": "Mg", "share": 50}, "added_cations_1e14_per_cm2": {"Ba": 3.63, "Mg": 3.63}, "method": "Learned potentials made this structure. NEP89 quenched the two films, and PET-MAD relaxed them, and then, with every mass set to 25 u, melted the middle of the stack at 5000 K, held it at 3200 K for 4.5 ps, cooled it to 1400 K in 9 ps and then to 100 K, and relaxed it. r²SCAN at 500 eV (PAW, Γ point, dipole correction) then relaxed it for up to 12 steps, towards 0.12 eV/Å. Atoms tagged 0 stayed where the potentials put them, and those tagged 2 moved as one body. The undoped stacks' and crystalline oxides' values were calculated beforehand in the DFT code, with the same PAW files. A threshold shift is the vacuum step of a blank, which is the same stack with a layer of HfO₂, less this stack's.", "check_against_measurements": "This method missed its check: for six elements, differences between mean shifts were 0.32 V off, where 0.25 was allowed and predicting no change gives 0.44. That supports a large change's direction, and not its size. The other quantities are unchecked. No measured shift was compared for Ba.", "limits": "There is no silicon channel, gate metal or fixed charge, and the layer was put at the interface by hand. The potentials have no explicit long-range electrostatics. PET-MAD's energies favour large dipoles more than r²SCAN's do, so it probably exaggerates differences between layers. The slab's free faces can set its gap. The melt's height is fixed by an assumed volume for each oxide, which the added thickness mostly repeats.", "note": "This is one small glass. Its step scatters from glass to glass by 0.6 to 1.2 V, depending on the layer, so only the mean of many is a prediction. A state's shares are as the DFT code divides it among the atoms, and another division would give other shares.", "zero_of_the_shifts": "The blank only adds HfO₂ to HfO₂, which should shift nothing, yet its vacuum step lies 0.26 ± 0.05 V from that of the stack with no layer, for an unknown cause. So the zero of these shifts is unsure by about that much, and those from the blank were mostly more negative than the measured ones.", "threshold_shift_of_all_cells_V": {"mean": -0.983, "standard_error": 0.074, "cells": 128, "mean_from_the_stack_with_no_layer": -0.718}, "r2SCAN": {"vacuum_step_hafnia_less_silica_eV": -1.49, "slab_gap_eV": 3.976, "highest_filled_state_shares": {"O": 0.94, "Si": 0.04, "Hf": 0.0, "Mg": 0.0, "Ba": 0.02}, "lowest_empty_state_shares": {"O": 0.52, "Si": 0.02, "Hf": 0.24, "Mg": 0.05, "Ba": 0.17}, "threshold_shift_V": -0.368, "largest_force_left_eV_per_angstrom": 0.112, "dopants": {"Ba": {"effective_coordination_number": 5.46, "oxygen_bond_angstrom": 2.72, "share_of_its_oxygens_on_Si": 0.67, "share_of_its_oxygens_on_Hf": 0.38}, "Mg": {"effective_coordination_number": 4.36, "oxygen_bond_angstrom": 2.015, "share_of_its_oxygens_on_Si": 0.4, "share_of_its_oxygens_on_Hf": 0.67}}, "Si_O_Si_bridges": 42, "oxygens_on_one_Si": 12, "O_O_bonds": 0}, "structure_from_the_learned_potentials": {"cell_angstrom": [10.5, 10.5, 29.0], "elements": "O O Si O Si O O O O O Si Si O O O O O O O Si O O Si O O O O O Si O O O O Si O Si O Si O O Si O O O Si O O O Si O Si Si Si Si Si O O O O O O O O O Si Si Si Si O Si O Si Hf O O O Hf Hf O O O O O O Hf Hf O O O O O O O O O O O O O O O Hf Hf O O Hf Hf O O Hf Hf O O O Hf O O Hf Hf Hf O Hf O O O O O Hf O O Hf Hf O Hf O O O O Hf Hf O O Hf Hf O Mg Mg O Mg Ba O O O Ba O O O Ba Ba Mg", "tags": "0001001101111000001110110011010100000101011001001011111111001111100000001122122121212221211112212222221121111222212211221121211222112111121211121111111111111111", "positions_angstrom": [[3.497, 2.172, 6.451], [4.709, 10.22, 8.778], [0.591, 2.062, 8.813], [7.39, 2.516, 9.5], [2.102, 1.363, 6.461], [1.678, 7.81, 5.353], [0.791, 2.076, 10.423], [5.386, 0.36, 11.033], [9.574, 1.588, 8.469], [8.533, 0.375, 10.671], [6.985, 4.019, 9.969], [7.906, 5.563, 14.477], [5.844, 4.101, 11.034], [1.025, 2.388, 5.796], [9.637, 4.157, 6.544], [4.038, 8.484, 6.005], [7.383, 0.137, 8.42], [5.687, 0.768, 6.611], [4.758, 8.065, 10.931], [2.112, 5.125, 11.608], [9.469, 9.067, 12.335], [10.448, 8.305, 9.086], [4.549, 1.004, 9.765], [8.41, 4.48, 10.704], [1.365, 6.654, 7.734], [8.922, 6.267, 8.165], [8.062, 8.354, 9.949], [2.336, 8.053, 10.014], [2.509, 8.99, 6.111], [3.768, 8.177, 15.363], [2.26, 10.498, 5.586], [3.139, 1.279, 10.441], [4.19, 7.248, 8.382], [8.236, 1.189, 9.288], [9.948, 6.637, 5.818], [6.011, 10.142, 7.752], [7.526, 5.428, 6.124], [3.758, 7.211, 9.954], [5.747, 3.474, 6.526], [4.028, 0.446, 15.299], [4.978, 2.168, 7.066], [9.67, 6.659, 10.802], [1.852, 6.241, 16.108], [4.911, 2.234, 8.709], [9.001, 5.64, 6.673], [6.921, 9.171, 12.123], [5.216, 6.1, 6.486], [1.629, 1.094, 8.01], [9.474, 5.277, 11.6], [0.963, 3.523, 8.173], [5.365, 9.389, 11.759], [9.195, 7.326, 9.406], [4.632, 9.572, 14.77], [2.1, 2.062, 11.426], [8.32, 9.363, 11.259], [3.204, 5.744, 10.422], [6.691, 6.526, 14.085], [2.391, 6.126, 12.804], [6.573, 4.87, 8.579], [2.074, 9.091, 7.664], [6.12, 9.157, 15.177], [4.436, 9.446, 13.106], [9.027, 5.428, 13.204], [1.901, 1.271, 12.802], [2.208, 7.894, 15.939], [6.244, 4.941, 6.972], [4.938, 7.596, 7.014], [1.471, 7.997, 8.659], [6.199, 8.6, 7.286], [1.042, 6.544, 6.135], [1.518, 5.007, 5.851], [0.704, 3.779, 6.571], [9.911, 9.014, 19.501], [4.811, 5.067, 20.015], [6.444, 6.504, 21.832], [9.944, 3.981, 21.642], [6.485, 3.744, 19.586], [8.194, 5.388, 22.124], [8.19, 9.267, 23.578], [6.501, 7.535, 17.682], [6.444, 3.979, 21.64], [8.307, 5.152, 19.925], [2.944, 6.503, 21.833], [8.204, 10.375, 19.988], [4.693, 5.389, 22.124], [1.192, 0.141, 22.11], [8.197, 6.828, 23.644], [8.172, 2.58, 19.859], [9.943, 1.26, 21.824], [2.862, 3.549, 14.757], [4.663, 10.399, 19.932], [7.52, 4.037, 14.899], [4.519, 7.952, 19.368], [4.691, 9.268, 23.581], [4.694, 6.828, 23.647], [2.905, 0.312, 18.093], [6.441, 9.232, 21.628], [4.692, 4.014, 23.593], [9.944, 6.506, 21.822], [4.691, 1.573, 23.638], [9.944, 9.234, 21.626], [6.444, 7.978, 23.214], [3.223, 4.621, 16.295], [1.212, 7.861, 19.831], [2.944, 9.229, 21.627], [8.25, 6.428, 18.15], [9.974, 3.768, 19.485], [1.344, 2.694, 19.217], [2.258, 8.209, 17.569], [1.192, 5.389, 22.122], [9.944, 7.976, 23.209], [1.194, 4.015, 23.594], [1.193, 1.572, 23.64], [4.97, 5.397, 16.048], [2.944, 7.978, 23.215], [2.942, 1.255, 21.822], [8.104, 7.867, 19.632], [4.719, 1.23, 18.263], [9.943, 2.722, 23.222], [6.443, 2.721, 23.22], [1.067, 10.396, 19.88], [0.95, 1.132, 17.932], [8.192, 4.014, 23.596], [9.95, 7.635, 17.938], [2.942, 3.979, 21.639], [1.115, 8.638, 15.064], [3.002, 5.477, 18.254], [4.692, 0.139, 22.108], [1.188, 6.827, 23.644], [6.443, 1.256, 21.826], [8.128, 1.158, 18.431], [3.067, 3.861, 19.519], [8.193, 1.572, 23.642], [2.858, 9.181, 19.433], [9.747, 10.382, 17.91], [9.674, 2.433, 17.853], [1.168, 5.105, 19.993], [1.192, 9.267, 23.58], [1.139, 6.491, 18.366], [8.193, 0.142, 22.109], [4.742, 2.535, 19.785], [6.667, 5.015, 18.038], [6.319, 8.927, 19.402], [2.943, 2.721, 23.218], [2.693, 3.578, 11.681], [6.384, 3.943, 16.457], [5.793, 7.281, 15.73], [3.676, 3.061, 17.57], [2.554, 1.595, 14.675], [4.853, 4.886, 13.023], [8.578, 6.243, 15.829], [1.162, 1.651, 16.086], [6.504, 2.427, 17.765], [10.334, 3.802, 15.499], [0.506, 4.73, 11.538], [6.405, 10.447, 18.05], [10.078, 5.096, 17.948], [1.548, 8.877, 12.519], [8.746, 8.805, 14.807], [4.976, 6.279, 18.444]]}, "structure_after_r2SCAN": {"cell_angstrom": [10.5, 10.5, 29.0], "elements": "O O Si O Si O O O O O Si Si O O O O O O O Si O O Si O O O O O Si O O O O Si O Si O Si O O Si O O O Si O O O Si O Si Si Si Si Si O O O O O O O O O Si Si Si Si O Si O Si Hf O O O Hf Hf O O O O O O Hf Hf O O O O O O O O O O O O O O O Hf Hf O O Hf Hf O O Hf Hf O O O Hf O O Hf Hf Hf O Hf O O O O O Hf O O Hf Hf O Hf O O O O Hf Hf O O Hf Hf O Mg Mg O Mg Ba O O O Ba O O O Ba Ba Mg", "tags": "0001001101111000001110110011010100000101011001001011111111001111100000001122122121212221211112212222221121111222212211221121211222112111121211121111111111111111", "positions_angstrom": [[3.497, 2.172, 6.451], [4.709, 10.22, 8.778], [0.591, 2.062, 8.813], [7.364, 2.494, 9.401], [2.102, 1.363, 6.461], [1.678, 7.81, 5.353], [0.776, 2.038, 10.42], [5.419, 0.438, 11.01], [9.574, 1.588, 8.469], [8.534, 0.412, 10.684], [7.035, 3.986, 9.907], [8.048, 5.374, 14.18], [5.942, 4.007, 11.014], [1.025, 2.388, 5.796], [9.637, 4.157, 6.544], [4.038, 8.484, 6.005], [7.383, 0.137, 8.42], [5.687, 0.768, 6.611], [4.741, 8.134, 10.921], [2.165, 5.095, 11.449], [9.467, 9.087, 12.322], [10.448, 8.305, 9.086], [4.555, 1.013, 9.74], [8.509, 4.405, 10.53], [1.365, 6.654, 7.734], [8.922, 6.267, 8.165], [8.058, 8.415, 9.904], [2.338, 7.997, 10.006], [2.509, 8.99, 6.111], [3.968, 8.063, 15.153], [2.26, 10.498, 5.586], [3.118, 1.196, 10.385], [4.19, 7.248, 8.382], [8.236, 1.189, 9.288], [9.948, 6.637, 5.818], [6.011, 10.142, 7.752], [7.526, 5.428, 6.124], [3.792, 7.228, 9.943], [5.747, 3.474, 6.526], [4.368, 0.351, 15.404], [4.978, 2.168, 7.066], [9.572, 6.697, 10.798], [2.014, 6.084, 15.702], [4.911, 2.234, 8.709], [9.001, 5.64, 6.673], [6.914, 9.186, 12.06], [5.216, 6.1, 6.486], [1.629, 1.094, 8.01], [9.574, 5.218, 11.395], [0.963, 3.523, 8.173], [5.383, 9.462, 11.714], [9.167, 7.356, 9.38], [4.847, 9.47, 14.686], [2.122, 2.03, 11.36], [8.322, 9.384, 11.247], [3.341, 5.724, 10.374], [6.861, 6.345, 13.734], [2.343, 6.061, 12.686], [6.573, 4.87, 8.579], [2.074, 9.091, 7.664], [6.336, 8.991, 14.932], [4.469, 9.591, 13.069], [9.259, 5.227, 13.018], [1.94, 1.216, 12.724], [2.387, 7.716, 15.62], [6.244, 4.941, 6.972], [4.938, 7.596, 7.014], [1.471, 7.997, 8.659], [6.199, 8.6, 7.286], [1.042, 6.544, 6.135], [1.518, 5.007, 5.851], [0.704, 3.779, 6.571], [10.01, 8.731, 19.07], [4.922, 4.773, 19.57], [6.554, 6.209, 21.383], [10.054, 3.686, 21.194], [6.558, 3.427, 19.142], [8.303, 5.093, 21.676], [8.299, 8.973, 23.129], [6.626, 7.27, 17.315], [6.553, 3.684, 21.192], [8.441, 4.865, 19.492], [3.053, 6.208, 21.385], [8.315, 10.097, 19.542], [4.803, 5.094, 21.675], [1.302, -0.154, 21.661], [8.306, 6.534, 23.196], [8.261, 2.295, 19.42], [10.052, 0.965, 21.375], [3.042, 3.355, 14.394], [4.789, 10.113, 19.469], [7.672, 3.842, 14.57], [4.632, 7.667, 18.953], [4.8, 8.974, 23.133], [4.803, 6.533, 23.198], [2.98, 0.052, 17.722], [6.55, 8.937, 21.18], [4.801, 3.72, 23.144], [10.053, 6.211, 21.374], [4.801, 1.278, 23.19], [10.053, 8.94, 21.178], [6.554, 7.683, 22.766], [3.342, 4.458, 15.909], [1.294, 7.581, 19.442], [3.053, 8.934, 21.179], [8.366, 6.133, 17.768], [10.078, 3.492, 19.046], [1.453, 2.422, 18.785], [2.386, 7.96, 17.244], [1.302, 5.094, 21.674], [10.053, 7.681, 22.76], [1.304, 3.72, 23.146], [1.302, 1.277, 23.192], [5.091, 5.234, 15.69], [3.053, 7.683, 22.766], [3.052, 0.96, 21.374], [8.231, 7.587, 19.231], [4.821, 0.911, 17.69], [10.053, 2.427, 22.773], [6.552, 2.426, 22.772], [1.141, 10.12, 19.442], [1.036, 0.842, 17.552], [8.301, 3.72, 23.148], [10.064, 7.373, 17.504], [3.051, 3.684, 21.19], [1.33, 8.563, 14.801], [3.093, 5.215, 17.867], [4.801, -0.156, 21.66], [1.298, 6.532, 23.196], [6.552, 0.961, 21.377], [8.219, 0.886, 17.992], [3.19, 3.55, 19.072], [8.302, 1.278, 23.194], [2.99, 8.915, 19.032], [9.822, 10.085, 17.427], [9.782, 2.145, 17.427], [1.254, 4.821, 19.563], [1.301, 8.972, 23.132], [1.245, 6.226, 17.982], [8.302, -0.153, 21.66], [4.84, 2.232, 19.276], [6.78, 4.732, 17.628], [6.43, 8.654, 18.982], [3.052, 2.426, 22.77], [2.72, 3.54, 11.545], [6.459, 3.686, 16.044], [6.009, 7.098, 15.388], [3.801, 2.84, 17.102], [2.821, 1.421, 14.511], [4.865, 4.948, 12.824], [8.648, 6.056, 15.555], [1.306, 1.375, 15.719], [6.622, 2.141, 17.291], [10.432, 3.442, 15.067], [0.602, 4.761, 11.115], [6.524, 10.153, 17.605], [10.21, 4.813, 17.503], [1.502, 9.005, 12.306], [9.097, 8.645, 14.918], [5.093, 6.006, 18.019]]}, "run_times": ["melt and quench of 2 cells with the learned potential PET-MAD, 64 runs (160 atoms): 2,010 to 4,848 s each on 4 vCPUs (AMD EPYC, Intel Xeon).", "r²SCAN relaxation, 128 runs (160 atoms): 110 to 1,041 s each on 16 vCPUs (AMD EPYC, Intel Xeon).", "HSE06 single point, 4 runs (160 atoms): 398 to 559 s each on 16 vCPUs (AMD EPYC)."]}